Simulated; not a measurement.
{"formula": "LaCuO2", "space_group": "R-3m", "property": "the electronic and static permittivities, Born charges and optical vibrations at Γ", "method": {"name": "the dielectric response, starting from the crystal as relaxed in HSEsol", "program": "our DFT code", "run_in": "HSEsol", "as_run": ["Our DFT code calculated the response to a field and the vibrations at Γ by perturbation theory in HSEsol, for the relaxed crystal."], "by_quantity": ["birefringence: HSEsol, of the electrons alone, at long wavelengths; in size", "refractive index: HSEsol, of the electrons alone, at long wavelengths"], "in_general": "Perturbation theory gives the electronic permittivity and, except in most magnets, the Born charges. Where it can't take the ground state's functional, another stands in. Harmonic vibrations give the ions' part. Against measurements, r²SCAN's electronic permittivity was typically 5% off (HSE06's 2%), at worst 31% high or 66% low, and the top frequency 3%. Across 120 crystals, r²SCAN's static permittivity was typically 4% off below 20, and 21% above. Our DFT code gives the electrons' response and force constants. A repeat uses VASP. Our own scripts take slopes where runs give only forces or Berry phases, impose symmetry and sum rules, find the modes, and apply Gonze and Lee's formulas."}, "notes": ["Our DFT code calculated the response to a field and the vibrations at Γ by perturbation theory in HSEsol, for the relaxed crystal."], "structure": {"cell": {"a": 3.809, "c": 16.831}, "sites": [["La", "3a", 0, 0, 0], ["Cu", "3b", 0, 0, 0.5], ["O", "6c", 0, 0, 0.3938]], "relaxed_in": "HSEsol", "starting_structure": "a measured one from the Crystallography Open Database"}, "values": {"electronic_permittivity": 4.09, "static_permittivity": 11.1, "refractive_index": 2.023, "birefringence": 0.132, "lowest_optical_vibration_at_Γ_in_cm⁻¹": 120, "highest_vibration_at_Γ_without_the_longitudinal_shift_in_cm⁻¹": 664, "highest_vibration_at_Γ_with_the_longitudinal_shift_in_cm⁻¹": 720}, "notes_on_the_results": {"notes": ["Electronic permittivity ε∞, with the ions held: 4.27 in the plane of a and b and 3.74 along c, with a mean of 4.09. Well below the gap and above the vibrations, the mean gives a refractive index of 2.023, and the birefringence is 0.132, with the lower index for a field along c.", "Born charges in e, as means over directions: La +4.09 (principal values +3.17, +4.55 and +4.55), Cu +0.30 (principal values −0.22, −0.22 and +1.33), O −2.19.", "Static permittivity, with the ions free and the cell held: 13.1 in the plane of a and b and 7.13 along c, with a mean of 11.1. Of the 7.05 that the ions add to the mean, 3.61 comes from the vibration at 293 cm⁻¹ (kinetic energy 86% O), 2.31 from that at 120 cm⁻¹ (67% Cu and 33% La) and 0.79 from that at 206 cm⁻¹ (43% Cu, 41% La and 16% O). The polar vibrations' mean frequency, weighted by what each adds and taken over inverse squares, is 178 cm⁻¹.", "Optical vibrations at Γ, without the longitudinal shift, in cm⁻¹: 120* (×2), 206*, 293* (×2), 316 (×2), 634*, 664. Those marked * are infrared-active. The lowest one's kinetic energy is 67% Cu and 33% La, and the highest one's 100% O. With the field that a long polar wave brings, the highest frequency in any direction is 720 cm⁻¹, and that vibration's kinetic energy is 78% O and 21% Cu."]}, "run_times": {"this_calculation": ["Our DFT code, HSEsol DFPT Γ-point phonons with their ground state (4 atoms, 196 k-points): 2.6 min on 16 vCPUs (AMD EPYC).", "Our DFT code, HSEsol single point (4 atoms, 108 k-points): 7 s on 16 vCPUs (AMD EPYC).", "Our DFT code, HSEsol DFPT permittivity and Born charges with their ground state (4 atoms, 108 k-points, 144-point k-mesh for the field's response in a reduced basis, 48-point k-mesh for the exact exchange in that response): 5.1 min on 16 vCPUs (Intel Xeon).", "Together these used 2.1 vCPU-hours."]}}